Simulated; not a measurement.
{"material": "amorphous Al₄₇Si₂₉P₁₅Li₉ oxide", "nominal_atomic_percent": {"Al": 17.38, "Li": 3.33, "O": 63.03, "P": 5.55, "Si": 10.72}, "how_its_cells_were_made": "The learned potential PET-MAD-S 1.6 cooled 6 melts of about 100 atoms (starting temperature 4000 to 4400 K) at 110 to 120 K/ps, with its pressure corrected to DFT's, to 45% of their starting temperature, and then to 300 K in a few ps. VASP, in r²SCAN+rVV10 without spin, then relaxed each glass's atoms and volume at 0 K. Springs kept the hot anions from pairing. So fast a quench leaves more disorder than a real glass has, and the composition may really crystallise or unmix.", "cell": "Number 4 of 6. One cell's values scatter about the glass's.", "atoms_in_the_cell": {"Al": 17, "Li": 4, "O": 62, "P": 5, "Si": 11}, "structure": {"method": "A learned potential's quench, last relaxed in r²SCAN+rVV10 by our DFT code.", "cubic_cell_side_angstrom": 10.622, "positions_angstrom": {"Al": [[7.82, 1.68, 10.13], [4.56, 0.42, 3.02], [6.8, 7.76, 0.89], [7.53, 5.5, 8.03], [4.47, 2.09, 7.31], [10.4, 9.9, 4.27], [8.0, 4.39, 4.94], [2.83, 10.45, 0.37], [7.95, 9.54, 5.95], [7.98, 1.56, 4.23], [1.11, 9.3, 7.06], [2.0, 7.47, 3.25], [2.5, 0.46, 5.69], [5.54, 10.22, 5.52], [3.98, 6.25, 1.15], [6.06, 6.81, 6.11], [0.26, 2.28, 3.85]], "Li": [[6.76, 2.74, 2.05], [8.63, 7.38, 3.69], [5.54, 10.25, 0.02], [0.62, 1.95, 9.02]], "O": [[6.91, 2.13, 8.65], [4.54, 5.82, 5.87], [7.94, 6.54, 0.5], [9.68, 10.28, 1.74], [4.02, 10.29, 1.59], [2.56, 3.49, 1.84], [5.53, 9.48, 3.64], [5.01, 0.3, 7.23], [1.6, 1.81, 4.97], [8.71, 10.22, 7.37], [6.45, 4.54, 9.2], [9.73, 0.95, 4.32], [7.41, 0.14, 0.26], [0.5, 2.96, 0.51], [4.03, 0.33, 4.77], [10.32, 6.59, 9.78], [9.79, 3.07, 2.8], [5.24, 7.51, 1.94], [7.26, 3.16, 3.96], [0.75, 3.88, 4.77], [1.08, 9.94, 5.44], [2.39, 1.54, 0.2], [7.23, 5.44, 6.16], [9.96, 5.12, 1.27], [9.36, 1.02, 9.37], [4.55, 2.92, 8.82], [1.35, 9.56, 0.46], [3.73, 4.21, 4.11], [3.65, 7.91, 3.91], [0.41, 7.87, 7.56], [6.37, 8.71, 6.15], [7.56, 8.83, 2.01], [10.12, 7.71, 1.46], [0.46, 10.58, 8.11], [7.44, 0.82, 2.71], [6.07, 7.09, 4.22], [1.07, 6.56, 4.38], [1.26, 1.49, 2.46], [0.53, 3.03, 7.35], [3.83, 10.42, 9.55], [6.04, 2.58, 0.21], [4.32, 8.32, 8.12], [10.45, 5.4, 6.51], [7.1, 0.42, 5.34], [2.76, 1.84, 6.93], [8.52, 2.9, 0.54], [8.47, 7.05, 7.96], [4.97, 3.28, 6.08], [4.74, 4.79, 1.79], [6.06, 8.38, 10.06], [2.7, 4.29, 6.33], [2.48, 6.77, 1.78], [8.96, 3.26, 5.92], [6.03, 6.61, 7.94], [4.33, 6.46, 10.1], [0.9, 9.03, 3.04], [9.53, 9.06, 9.38], [2.77, 9.86, 7.06], [9.07, 8.9, 4.79], [8.9, 4.36, 8.35], [4.7, 2.16, 2.74], [9.21, 5.53, 4.21]], "P": [[5.96, 3.13, 9.41], [1.69, 2.34, 1.28], [4.06, 4.43, 5.61], [9.62, 10.38, 8.57], [5.11, 7.98, 3.44]], "Si": [[1.66, 3.0, 6.14], [4.04, 3.61, 2.6], [0.22, 9.15, 1.52], [8.02, 10.34, 1.7], [4.03, 9.87, 8.08], [5.2, 7.37, 9.11], [9.83, 7.54, 8.57], [9.54, 6.48, 0.56], [9.8, 4.0, 7.1], [9.74, 3.54, 1.3], [0.07, 5.42, 4.89]]}}, "density": {"method": "The volume that VASP's r²SCAN+rVV10 gave after the learned potential's quench.", "known_error": "It was 4% from the measured density (root mean square) in 45 oxide glasses and dense films.", "g_per_cm3": 2.69}, "thermal_conductivity": {"method": "Calculated by the harmonic theory of Allen and Feldman, in r²SCAN+rVV10 without spin, by our plane-wave PAW DFT code. That relaxed the cell's atoms again at its volume, to 0.003 eV/Å, and found its force constants by perturbation theory, at 500 eV and Γ. They were interpolated to 4×4×4 wavevectors, with the long-ranged forces of the Born charges. A mode's diffusivity sums its couplings to the others by the heat flux, and we gave that sum's delta function a Gaussian's standard deviation of 1.5 meV, which is four spacings of the lower half of the modes. The modes have Bose–Einstein statistics, and the structure is frozen at every temperature. Anharmonicity, the long free paths of sound waves, any electrons' heat and a film's interfaces are left out.", "known_error": "It usually reads low, and it failed its check on films. For about 55 bulk oxide glasses at room temperature, it gave a median 0.8 of the measured value, and 0.65 to 1.1 for eight in ten. About a quarter of those were measured as diffusivities, which we multiplied by our own heat capacities. For 19 oxide and nitride films the median was 0.8 too, but that range was 0.5 to 1.6, and it predicted the changes between one laboratory's films no better than assuming none. In–Zn and In–Ga–Zn oxides read 0.45 to 0.75, and no oxide of Hf or Zr could be checked. Other temperatures are nearly unchecked, and the cold values can be much lower still, as Si₃N₄'s was at 100 K.", "at_300_k_w_per_m_k": 1.0, "along_x_y_and_z_at_300_k_w_per_m_k": [0.984, 1.03, 0.99], "by_temperature_w_per_m_k": {"100 K": 0.453, "150 K": 0.661, "200 K": 0.811, "250 K": 0.92, "300 K": 1.0, "400 K": 1.11, "500 K": 1.17, "600 K": 1.21}}, "dielectric_response": {"method": "Perturbation theory in r²SCAN+rVV10 by our DFT code, on a shifted 2×2×2 mesh, with the ions' part from the harmonic modes at Γ. One soft mode can dominate that part in a cell.", "known_error": "These weren't themselves checked against measurements. In 356 oxide cells both constants were a median 2% above those of a method in VASP, whose static constant erred by about 25% against measured oxides. That one was 1.6 to 1.8 times too high for five of nine films with much La or Zr, and only 0.4 to 0.6 of the four highest measured constants, those of Nb₂O₅, SrTa₂O₆, LaLuO₃ and a bismuth borate.", "electronic_dielectric_constant": 2.48, "static_dielectric_constant": 6.46, "mean_born_charges_e": {"Al": 2.74, "Li": 1.12, "O": -1.66, "P": 3.41, "Si": 3.16}}, "run_times": ["r²SCAN+rVV10 relaxation, perturbation theory with a field and Allen–Feldman sums in our DFT code (99 atoms): 417 s on 16 vCPUs (AMD EPYC)."]}